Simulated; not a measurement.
{"formula": "Ag2MgCrF7", "space_group": "Imma", "property": "electronic permittivity and Born charges", "method": {"name": "HSE06 perturbation theory, with the ions held, on the structure from r²SCAN+U (U = 1 eV on Cr), in its magnetic order", "program": "dft", "known_error": "In our tests of HSE06 on 15 magnetic insulators, beside four in which it gave no value or didn't finish, the electronic permittivity was typically 6% from the measured one, and no crystal's mean error was much over 10%, except in two compounds of Eu, whose values were 20 and 51% too high."}, "notes": ["The indices and the reflectance, at normal incidence, hold well below the gap and above the vibrations, and the polarisability is by Clausius and Mossotti's relation. A single permittivity is a mean over directions, and the single index and the reflectance follow from the mean electronic permittivity. The principal indices are listed lowest first, and the birefringence is their spread.", "Tensors have x along a and y in the plane of a and b, and a Born tensor is that of the atom at its site's listed position, with a row for each direction of the field. An element's sites are numbered in the structure's order.", "The structure's stability wasn't tested in HSE06.", "The remaining notes are on the crystal's structure and ground state.", "In our tests on five chlorides and bromides, the gap in r²SCAN with a U was up to 1.5 eV too narrow. We have tested no fluoride, whose gap may be several eV too narrow.", "r²SCAN+U can choose the wrong magnetic order, or give one to a crystal that really has none."], "caution": "The crystal's structure or ground state is in some doubt; see the notes after the results.", "structure": {"cell": {"a": 7.281, "b": 10.237, "c": 7.663}, "sites": [["Ag", "4a", 0, 0, 0], ["Ag", "4c", 0.25, 0.25, 0.25], ["Mg", "4d", 0.25, 0.25, 0.75], ["Cr", "4b", 0, 0, 0.5], ["F", "4e", 0, 0.25, 0.8421], ["F", "8h", 0, 0.0929, 0.2818], ["F", "16j", 0.1912, 0.1148, 0.573]], "relaxed_in": "r²SCAN+U (U = 1 eV on Cr)", "starting_structure": "a guess, made by putting other elements into another crystal's structure, and relaxing or resizing it with learned potentials"}, "values": {"electronic_permittivity": 2.46, "refractive_index": 1.57, "principal_refractive_indices": [1.566, 1.566, 1.577], "birefringence": 0.011, "reflectance_below_the_gap": 0.049, "electronic_polarisability_Å3_per_formula_unit": 11.2, "electronic_permittivity_tensor": [[2.49, 0, 0], [0, 2.45, 0], [0, 0, 2.45]], "born_charges_e": [{"site": "Ag1", "mean": 1.39, "tensor": [[1.49, 0, 0], [0, 1.22, 0.07], [0, 0.11, 1.44]]}, {"site": "Ag2", "mean": 1.37, "tensor": [[1.47, 0, -0.21], [0, 1.49, 0], [-0.23, 0, 1.14]]}, {"site": "Mg", "mean": 2.21, "tensor": [[2.05, 0, 0.22], [0, 2.3, 0], [-0.03, 0, 2.29]]}, {"site": "Cr", "mean": 3.1, "tensor": [[3.2, 0, 0], [0, 3.05, -0.31], [0, -0.39, 3.06]]}, {"site": "F1", "mean": -1.16, "tensor": [[-1.24, 0, 0], [0, -1.19, 0], [0, 0, -1.03]]}, {"site": "F2", "mean": -1.19, "tensor": [[-0.9, 0, 0], [0, -1.11, 0.35], [0, 0.35, -1.56]]}, {"site": "F3", "mean": -1.13, "tensor": [[-1.29, -0.37, -0.2], [-0.34, -1.16, -0.22], [-0.13, -0.19, -0.95]]}]}, "ground_state": {"method": "r²SCAN+U", "program": "dft", "energy_above_hull_meV_per_atom": 0, "magnetic_order": "antiferromagnetic", "kind_of_order_is_decided_in_this_method": false}, "notes_on_the_results": {"notes": ["The remaining notes are on the crystal's structure and ground state.", "The magnetic order is undecided, since the lowest states are too close to rank with confidence.", "The gap depends on the order: in r²SCAN+U and on the same k-points, another state, with a net moment of 3.0 μB per formula unit, has a gap that is 0.17 eV narrower."]}, "run_times": {"this_property": ["HSE06 single point (22 atoms, 16 k-points, spin-polarised): 40 s on 16 vCPUs (Intel Xeon).", "HSE06 DFPT permittivity and Born charges with their ground state (22 atoms, 16 k-points, further k-points of its own for the field's response, spin-polarised): 6.7 min on 32 vCPUs (Intel Xeon).", "Together these used 3.8 vCPU-hours."]}}